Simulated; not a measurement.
{"formula": "MgZrN2", "space_group": "R-3m", "property": "point defect", "of": {"defect": "Ni on Zr's site"}, "method": {"name": "HSE06 supercell at one k-point, with the atoms held where r²SCAN left them after a search in PBEsol, and corrected for its size", "program": "VASP 6.6.1, with our DFT code for the band gap and the permittivities, and pydefect 0.10.1 for the correction", "known_error": "Twelve levels of V to Ni in five semiconductors, none an oxide or halide, lay 0.2 eV too near the valence band on average and up to 0.75."}, "notes": ["Charges from 0 to −4 were calculated, in a supercell of 60 atoms whose images lie 9.6 Å apart. There, at one mean-value k-point, away from Γ, VASP relaxed 23 defect structures with PBEsol, and then, with r²SCAN, the best at each charge that the defect held. A relaxation stops, often at its first step in the second functional, once it is predicted to gain under 4 meV more in the first or 8 meV in the second, and that gain is counted. One that runs out of steps may have up to 50 meV left. The size correction (after Kumagai and Oba) uses a static permittivity of 24 to 62 by axis.", "Only the nearest neighbours are listed, so longer bonds may be left out.", "The remaining notes are on the crystal's structure and ground state.", "The gap in r²SCAN is typically 20 to 30% too narrow, by our tests."], "caution": "Some of these results are doubtful; see the notes after them.", "structure": {"cell": {"a": 3.214, "c": 15.383}, "sites": [["Mg", "3a", 0, 0, 0], ["Zr", "3b", 0, 0, 0.5], ["N", "6c", 0, 0, 0.2461]], "relaxed_in": "r²SCAN", "starting_structure": "a calculated one from the Alexandria database"}, "values": {"host_band_gap_eV": 2.04, "stable_charges": [0, -1, -2], "further_charges_may_be_stable": true, "transition_levels": [{"charges": "0/-1", "above_valence_band_eV": 0.44, "below_conduction_band_eV": 1.6}, {"charges": "-1/-2", "above_valence_band_eV": 0.51, "below_conduction_band_eV": 1.53}]}, "ground_state": {"method": "r²SCAN", "program": "our DFT code", "energy_above_hull_meV_per_atom": 11, "magnetic_order": "none"}, "notes_on_the_results": {"notes": ["VASP then ran HSE06 on three of the defect's structures and on the perfect cell, with the atoms held. Those are the states that were stable in r²SCAN or might become so, with any other spin that lay lowest in PBEsol but that neither of the two could hold, and the hybrid hasn't tested any other charge. The valence-band top is the perfect cell's highest level, moved by r²SCAN's step from its k-point to the true top, and the gap of 2.0 eV is HSE06's by our DFT code.", "As the Fermi level rises through the gap, the defect's charge goes from 0 to −1, then −2. (0/−1) lies 0.44 eV above the valence-band top and 1.60 eV below the conduction-band bottom. (−1/−2) lies 0.51 eV above the valence-band top and 1.53 eV below the conduction-band bottom. No positive state was found to be stable in the gap.", "Counting from the valence-band top, the study from r²SCAN's energies, in the same gap, has (0/−1) at 0.92 eV; (−1/−2) at 0.95 eV.", "At a charge of −2, with two unpaired electrons and 82% of the atoms' spin on one Ni, it has 6 N at 2.28 Å, where Zr had 6 N at 2.22 Å. At a charge of −1, with one unpaired electron and 73% of the atoms' spin on one Ni, it has 6 N at 2.11 to 2.30 Å, where Zr had 6 N at 2.22 Å. At a charge of 0, it has 6 N at 2.13 Å, where Zr had 6 N at 2.22 Å.", "Where Ni has a partly filled d or f shell, its levels are less sure, since its structures and spins come from semilocal functionals, and a hybrid too can misplace such a shell. No run was made at a positive charge, since the search stops where PBEsol shows no level of the defect's own for more holes, so such a state isn't ruled out.", "The charge −1 is stable by only 0.04 eV, which is within this method's error, so it may not be stable at all.", "The remaining notes are on the crystal's structure and ground state.", "The crystal lies 11 meV per atom above another structure of this formula, one from the Materials Project in space group I4_1/amd."]}, "run_times": {"this_property": ["Our DFT code, r²SCAN single point (4 atoms, 196 k-points): 5 s on 4 vCPUs (AMD EPYC).", "Our DFT code, HSE06 single point with band energies (4 atoms, 432 k-points, bands at 2 k-points): 21 s on 16 vCPUs (AMD EPYC).", "Our DFT code, r²SCAN single point with band energies (4 atoms, 500 k-points, bands at 4 k-points): 5 s on 4 vCPUs (AMD EPYC).", "Our DFT code, r²SCAN DFPT Γ-point phonons, permittivity and Born charges with their ground state (4 atoms, 338 k-points, further k-points of its own for the field's response): 26 s on 4 vCPUs (AMD EPYC).", "pydefect, finite-size charge corrections, 25 runs: 2 to 3 s each on 4 vCPUs, summing to 51 s.", "Its runs, timed or not, include those on the perfect crystal, and the semilocal search for the defect's structures."]}}